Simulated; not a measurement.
{"formula": "Eu2SiO3Cl2", "space_group": "I4/m", "property": "effective masses", "method": {"name": "r²SCAN without spin–orbit coupling or phonons, as the bare bands' conductivity masses, averaged over each edge's carriers at 300 K", "program": "The DFT code and BoltzTraP2 26.3.1", "known_error": "We have no test on magnets or on bands as narrow as its holes', whose masses depend strongly on the functional, and whose real carriers often hop as small polarons."}, "notes": ["A carrier's mass is the harmonic mean over directions.", "The distance to the next band is the least at one k-point, among the states within 0.1 eV of the edge.", "A density-of-states mass is that of one band with both spins which would hold as many carriers.", "Spin–orbit coupling on its heavy atoms can change the masses markedly.", "The moments are held in their order, which a real crystal may have lost at 300 K. Another order, even of nearly the same energy, can halve or double a heavy mass.", "Values are capped at 50 mₑ. A heavier mass is only rough, and the interpolation's noise can make it far too light.", "r²SCAN puts europium's filled 4f states too high, so the holes here may be theirs where a real crystal's aren't.", "The remaining notes are on the crystal's structure and ground state.", "r²SCAN can make the volume of a compound of divalent Eu 5% too small.", "r²SCAN puts europium's filled 4f states too high, so the real gap may be much wider than r²SCAN's.", "r²SCAN can choose the wrong magnetic order, or give one to a crystal that really has none."], "caution": "Some of these results are doubtful; see the notes after them.", "structure": {"cell": {"a": 11.147, "c": 9.49}, "sites": [["Eu", "16i", 0.082, 0.2503, 0.2274], ["Si", "8h", 0.3171, 0.4042, 0], ["O", "8h", 0.3357, 0.5512, 0], ["O", "16i", 0.1282, 0.7542, 0.353], ["Cl", "4d", 0, 0.5, 0.25], ["Cl", "4e", 0, 0, 0.204], ["Cl", "8h", 0.1012, 0.7491, 0]], "relaxed_in": "r²SCAN", "starting_structure": "a measured one from the Crystallography Open Database"}, "values": {"electron_mass_mₑ": 0.53, "electron_masses_by_direction_mₑ": {"in the ab plane": 0.57, "along c": 0.47}, "electron_density_of_states_mass_mₑ": 0.33, "effective_density_of_conduction_states_at_300_K_per_cm3": 4.7e+18, "conduction_bottom_at": "Γ", "distance_to_the_next_conduction_band_of_its_spin_eV": 0.66, "distance_to_the_conduction_bottom_of_the_other_spin_eV": 0.4, "hole_mass_mₑ": "over 50", "hole_masses_by_direction_mₑ": {"in the ab plane": "over 50", "along c": "over 50"}, "hole_density_of_states_mass_mₑ": 34, "effective_density_of_valence_states_at_300_K_per_cm3": 5e+21, "valence_top_at": "Γ", "distance_to_the_next_valence_band_of_its_spin_eV": 0.0, "distance_to_the_valence_top_of_the_other_spin_eV": "over 3"}, "ground_state": {"method": "r²SCAN", "program": "dft", "energy_above_hull_meV_per_atom": 0, "magnetic_order": "ferromagnetic"}, "notes_on_the_results": {"notes": ["Holes, whose edge lies at Γ: 380 mₑ in the ab plane and 190 along c, with a harmonic mean of 280. Their density-of-states mass, that of one band with both spins which would hold as many carriers as all their valleys do, is 34.0 mₑ. At the edge's own wavevector, the next band of its spin lies 0.03 eV lower. Among the states within 0.1 eV of the edge, that vertical distance falls to zero. The other spin's edge lies about 4.68 eV lower.", "The gap of these bands, 0.98 eV, is well under HSE06's, 3.04, so their edges may be other states than the real ones, or have other shapes.", "The interpolation failed our checks on a uniform k-mesh of 96 points, so these masses are from one of 256, with any finer points near the band edges.", "A check of the slopes at some points suggests that the interpolation makes the holes about 14% too heavy."]}, "run_times": {"this_property": ["r²SCAN single point with band energies, 14 runs (32 atoms, 4×4×4 k-mesh, spin-polarised): from 22 s (bands at 1 k-point) to 3.5 min (bands at 320 k-points) on 16 vCPUs (AMD EPYC), summing to 21 min.", "BoltzTraP2, band interpolation and Boltzmann transport, 2 runs (32 atoms, 58 bands): 21 s (128 irreducible k-points) and 50 s (306 irreducible k-points) on 4 vCPUs (AMD EPYC).", "Together these used 5.8 vCPU-hours."]}}